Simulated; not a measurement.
{"formula": "Zr4GaC2Bi", "space_group": "P-6m2", "property": "electric field gradients and quadrupole couplings", "method": {"name": "r²SCAN", "program": "dft", "known_error": "In our tests on 74 crystals, 83 quadrupole couplings of various elements lay typically 10% from the measured ones, and within 25% four times in five, though small ones can be far off."}, "notes": ["The gradients are for atoms at rest. Vzz is the tensor's principal value of largest size. A coupling is the size of eQVzz/h, for the isotope's tabulated quadrupole moment Q (Stone, IAEA, INDC(NDS)-0833, 2021, and for Bi arXiv:2503.19488). A site's number counts its element's sites in the structure's order. The gradients are calculated with harder PAW data than usual, which can change the gradients at elements other than Bi by about a tenth.", "Spin–orbit coupling is left out, which can move the gradients at and beside Bi. In our tests it moved some heavy elements' by next to nothing, and Bi's in Bi₂Se₃ by over half.", "At Zr1, Zr2, Ga and C, a coarser mesh of k-points may change the gradient by up to a quarter, or by 0.04 × 10²¹ V/m² where it is small."], "values": {"sites": {"Zr1": {"Vzz_1e21_V_per_m2": 3.96, "asymmetry": 0.0, "isotope": "91Zr", "quadrupole_coupling_size_MHz": 16.8, "highest_NQR_line_MHz": 5.05}, "Zr2": {"Vzz_1e21_V_per_m2": 3.23, "asymmetry": 0.0, "isotope": "91Zr", "quadrupole_coupling_size_MHz": 13.8, "highest_NQR_line_MHz": 4.13}, "Ga": {"Vzz_1e21_V_per_m2": -18.1, "asymmetry": 0.0, "isotope": "69Ga", "quadrupole_coupling_size_MHz": 74.8, "highest_NQR_line_MHz": 37.4}, "C": {"Vzz_1e21_V_per_m2": 0.16, "asymmetry": 0.0}, "Bi": {"Vzz_1e21_V_per_m2": -56.1, "asymmetry": 0.0, "Vzz_axis": "along c", "isotope": "209Bi", "quadrupole_coupling_size_MHz": 572, "highest_NQR_line_MHz": 95.4}}}, "structure": {"cell": {"a": 3.392, "c": 14.356}, "sites": [["Zr", "2g", 0, 0, 0.3287], ["Zr", "2h", "1/3", "2/3", 0.1566], ["Ga", "1a", 0, 0, 0], ["C", "2i", "2/3", "1/3", 0.2433], ["Bi", "1d", "1/3", "2/3", 0.5]], "relaxed_in": "r²SCAN", "starting_structure": "a calculated one from the Open Quantum Materials Database"}, "ground_state": {"method": "r²SCAN", "program": "dft", "energy_above_hull_meV_per_atom": 38, "magnetic_order": "none"}, "notes_on_the_results": {"notes": ["By Löwdin's projections, Bi's p orbital along the axis of Vzz holds 1.35 electrons, and the two across it 1.08 each on average. These counts move charge from anions to cations, so they compare only between sites with like neighbours, and to about 0.03 electron. In our tests such counts followed large changes of a gradient, but not always those of about 10%."]}, "run_times": {"this_property": ["r²SCAN single point with electric field gradients (8 atoms, 3,456 k-points, 800 eV cutoff): 47 s on 16 vCPUs (AMD EPYC).", "r²SCAN single point with electric field gradients (8 atoms, 1,805 k-points, 800 eV cutoff): 69 s on 4 vCPUs (AMD EPYC).", "r²SCAN single point (8 atoms, 900 k-points): 26 s on 4 vCPUs (AMD EPYC).", "Together these used 19 vCPU-minutes."]}}